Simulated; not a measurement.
{"material": "HfSi on 3C-SiC(110)", "family": "contacts to silicon carbide", "design": {"semiconductor": "3C-SiC", "face": "(110)", "contact": "HfSi"}, "name": "HfSi on 3C-SiC(110)", "semiconductor": "3C-SiC", "semiconductor_face": "(110)", "contact": "HfSi", "contact_structure": "FeB type", "contact_space_group": "Pnma", "spin": "none, so any magnetic order is left out", "terminating_element": null, "segregated_element": null, "method": "Periodic cells of alternating semiconductor and contact, each with two interfaces and its own orientation of the contact, which takes the strain. The learned potential PET-MAD chose each cell's endings and arrangement. Our DFT code then relaxed all but the semiconductor's middle in r²SCAN (PAW, 480 eV). A barrier joins r²SCAN's Fermi level to the bulk's HSE06 band edges through the electrostatic potential in that middle, with spin–orbit coupling in the valence edge. It and the interface energy are means of the cell's two interfaces. The interface energy is against the bulk semiconductor and the strained contact, whose strain energy is the learned potential's, at the chemical potentials given, which are in the middle of any range that is left free, and against the pure element for any added atoms. That with no reservoir has each cell at the potentials that favour it least, of those that the two crystals allow. A relaxation has settled once its forces are under 0.12 eV/Å and the next step promises under 0.03 eV, or once they are under 0.35 eV/Å and two steps have gained under 0.03 eV.", "check_against_measurements": {"summary": "This method failed its comparison with measurements on such contacts. Against 8 published barriers of cleanly laid or reacted contacts on bare 6H-SiC, it was 0.39 eV off (root mean square), and 0.18 eV too high on average. Seven more, on oxygen-covered 3C-SiC, were 0.71 eV too low. Over all 15, the difference between two contacts was 0.51 eV off, which is worse than the 0.41 eV of predicting none, and had the right sign in only 12 of 23 pairs that differ by 0.2 eV or more. Most compounds, and interface energies, are unchecked. The calculated gaps are 0.11 to 0.14 eV under the measured ones in Hara's thesis (Kyoto University). So these values are this method's, and aren't known to be a real contact's.", "properties": {}}, "notes": ["every interface is clean and at 0 K; the search lets the outer 3 to 4 Å of each crystal mix, which for a reactive metal can take up most or all of the contact, as that may be only 11 Å thick", "the search is short and can miss the lowest arrangement, and the barriers have no image lowering or band bending", "the k-mesh is shifted to leave out the zone's centre, so states at a band's very edge aren't sampled; a negative barrier means that the Fermi level lies in the band, and its size is rough", "VASP supplied the band edges' small steps from the k-mesh to the true extrema, and the spin–orbit shift"], "electron_barrier_eV": 0.46, "hole_barrier_eV": 1.76, "hse06_band_gap_eV": 2.22, "interface_energy_J_per_m2": 2.67, "interface_energy_with_no_reservoir_J_per_m2": 2.81, "values_are": "means over the cells", "cells_without_a_result": 0, "barrier_standard_error_eV": 0.19, "barrier_standard_error_is": "from the 0.27 eV by which such a contact's cells usually scatter", "chemical_potentials_against_the_elements_eV": {"Si": -0.36, "C": -0.36, "Hf": -1.36}, "cells": [{"contact_face": "(100)", "contact_strains_percent": [2.0, -0.1], "area_angstrom2": 40.2, "formula": "C41Hf16Si53", "electron_barrier_eV": 0.56, "hole_barrier_eV": 1.66, "interface_energy_J_per_m2": 2.67, "k_mesh": [6, 4, 1], "largest_force_eV_per_angstrom": 0.114, "relaxation_settled": true, "thickest_mixed_layer_angstrom": 0.0, "contact_atoms": 28, "contact_atoms_over_3.6_angstrom_from_the_semiconductors": 18, "structure_from_the_learned_potential": {"lattice_angstrom": [[3.079, 4.354, 0.0], [-6.157, 4.354, 0.0], [-1.196, 3.831, 33.908]], "species": ["Si", "Si", "Si", "Si", "Hf", "Hf", "Hf", "Hf", "C", "Si", "C", "Si", "Si", "C", "Si", "C", "Si", "C", "Si", "C", "Si", "C", "Si", "C", "Si", "C", "Si", "C", "Si", "C", "Si", "C", "Si", "C", "Si", "C", "Si", "C", "Si", "C", "Si", "C", "Si", "C", "Si", "C", "Si", "C", "Si", "C", "Si", "C", "Si", "C", "Si", "C", "Si", "C", "Si", "C", "Si", "C", "Si", "C", "Si", "C", "Si", "C", "Si", "C", "Si", "C", "C", "Si", "Si", "Si", "C", "C", "Si", "C", "C", "C", "Si", "Si", "C", "Si", "Si", "Si", "C", "C", "Hf", "Hf", "Hf", "Hf", "Si", "Si", "Si", "Si", "Hf", "Hf", "Hf", "Hf", "Si", "Si", "Si", "Si", "Hf", "Hf", "Hf", "Hf"], "cartesian_positions_angstrom": [[-4.887, 5.059, -12.003], [-1.773, 2.835, -11.923], [-2.551, 5.185, -11.423], [0.565, 2.91, -11.269], [-4.105, 2.953, -10.605], [2.158, 4.892, -10.472], [-1.089, 4.17, -9.438], [-4.2, 6.03, -9.222], [-2.992, 7.849, -8.709], [-1.968, 1.816, -8.488], [-3.099, 3.367, -8.447], [-1.583, 6.68, -8.235], [0.021, 0.061, -7.023], [-4.604, 5.49, -6.999], [0.005, 4.282, -6.912], [-1.551, 5.422, -6.877], [-3.121, 4.386, -6.88], [1.51, 5.396, -6.845], [-1.542, 6.549, -5.352], [-3.079, 3.263, -5.381], [-4.604, 6.529, -5.441], [-3.07, 7.64, -5.438], [-1.548, 2.166, -5.37], [-0.009, 3.23, -5.371], [-3.079, 4.354, -3.848], [-1.539, 5.442, -3.848], [-6.157, 4.354, -3.848], [-4.618, 5.442, -3.848], [0.0, 4.354, -3.848], [-1.539, 1.088, -3.848], [-1.539, 6.531, -2.309], [-3.079, 3.265, -2.309], [-4.618, 6.531, -2.309], [-3.079, 7.619, -2.309], [-1.539, 2.177, -2.309], [0.0, 3.265, -2.309], [-3.079, 4.354, -0.77], [-1.539, 5.442, -0.77], [-6.157, 4.354, -0.77], [-4.618, 5.442, -0.77], [0.0, 4.354, -0.77], [-1.539, 1.088, -0.77], [-1.539, 6.531, 0.77], [-3.079, 3.265, 0.77], [-4.618, 6.531, 0.77], [-3.079, 7.619, 0.77], [-1.539, 2.177, 0.77], [0.0, 3.265, 0.77], [-3.079, 4.354, 2.309], [-1.539, 5.442, 2.309], [-6.157, 4.354, 2.309], [-4.618, 5.442, 2.309], [0.0, 4.354, 2.309], [-1.539, 1.088, 2.309], [-1.539, 6.531, 3.848], [-3.079, 3.265, 3.848], [-4.618, 6.531, 3.848], [-3.079, 7.619, 3.848], [-1.539, 2.177, 3.848], [0.0, 3.265, 3.848], [-3.078, 4.354, 5.389], [-1.539, 5.44, 5.376], [-6.157, 4.357, 5.391], [-4.615, 5.445, 5.398], [-0.0, 4.349, 5.386], [-1.542, 1.087, 5.396], [-1.54, 6.533, 6.905], [-0.003, 3.25, 6.921], [1.548, 2.178, 6.948], [-3.08, 3.264, 6.932], [-1.547, 2.168, 6.947], [-3.075, 7.629, 6.934], [-1.541, 5.441, 8.421], [-0.015, 4.332, 8.45], [-3.068, 4.35, 8.473], [0.005, 0.021, 8.476], [1.521, 5.425, 8.503], [-4.598, 5.451, 8.513], [-1.553, 6.549, 9.938], [-0.019, 3.196, 9.966], [-3.058, 7.66, 10.015], [-3.085, 3.237, 10.026], [-4.588, 6.548, 10.076], [-1.564, 2.11, 10.096], [-1.564, 5.41, 11.329], [-0.065, 4.333, 11.423], [-3.099, 4.37, 11.535], [0.071, 0.114, 11.546], [-4.583, 5.562, 11.689], [1.496, 5.406, 11.717], [1.534, 3.299, 13.255], [-1.461, 5.627, 13.391], [-1.463, 2.381, 13.87], [-4.517, 4.529, 13.982], [-3.07, 6.663, 15.135], [0.081, 4.474, 15.148], [2.455, 4.652, 15.541], [-0.563, 6.833, 15.646], [-2.2, 4.564, 16.572], [0.849, 2.346, 16.56], [0.904, 5.636, 17.592], [-2.226, 7.836, 17.573], [-0.624, 3.521, 18.506], [-3.709, 5.696, 18.511], [-3.016, 3.431, 19.068], [0.087, 1.243, 19.111], [-1.43, 5.671, 19.99], [1.669, 3.466, 19.999], [-1.455, 2.421, 21.002], [-4.477, 4.547, 21.064]]}, "structure_relaxed_in_r2scan": {"lattice_angstrom": [[3.079, 4.354, 0.0], [-6.157, 4.354, 0.0], [-1.186, 3.858, 33.856]], "species": ["Si", "Si", "Si", "Si", "Hf", "Hf", "Hf", "Hf", "C", "Si", "C", "Si", "Si", "C", "Si", "C", "Si", "C", "Si", "C", "Si", "C", "Si", "C", "Si", "C", "Si", "C", "Si", "C", "Si", "C", "Si", "C", "Si", "C", "Si", "C", "Si", "C", "Si", "C", "Si", "C", "Si", "C", "Si", "C", "Si", "C", "Si", "C", "Si", "C", "Si", "C", "Si", "C", "Si", "C", "Si", "C", "Si", "C", "Si", "C", "Si", "C", "Si", "C", "Si", "C", "C", "Si", "Si", "Si", "C", "C", "Si", "C", "C", "C", "Si", "Si", "C", "Si", "Si", "Si", "C", "C", "Hf", "Hf", "Hf", "Hf", "Si", "Si", "Si", "Si", "Hf", "Hf", "Hf", "Hf", "Si", "Si", "Si", "Si", "Hf", "Hf", "Hf", "Hf"], "cartesian_positions_angstrom": [[-4.906, 5.036, -12.028], [-1.786, 2.841, -11.923], [-2.562, 5.175, -11.42], [0.566, 2.912, -11.271], [-4.107, 2.957, -10.612], [2.177, 4.877, -10.488], [-1.098, 4.162, -9.449], [-4.21, 6.049, -9.216], [-3.003, 7.85, -8.704], [-1.949, 1.788, -8.485], [-3.074, 3.33, -8.443], [-1.584, 6.677, -8.246], [0.017, 0.056, -7.018], [-4.604, 5.477, -6.994], [-0.004, 4.282, -6.919], [-1.555, 5.44, -6.865], [-3.112, 4.383, -6.886], [1.508, 5.389, -6.84], [-1.54, 6.559, -5.346], [-3.072, 3.265, -5.376], [-4.608, 6.529, -5.44], [-3.073, 7.638, -5.429], [-1.545, 2.161, -5.371], [-0.015, 3.233, -5.372], [-3.079, 4.354, -3.848], [-1.539, 5.442, -3.848], [-6.157, 4.354, -3.848], [-4.618, 5.442, -3.848], [0.0, 4.354, -3.848], [-1.539, 1.088, -3.848], [-1.539, 6.531, -2.309], [-3.079, 3.265, -2.309], [-4.618, 6.531, -2.309], [-3.079, 7.619, -2.309], [-1.539, 2.177, -2.309], [0.0, 3.265, -2.309], [-3.079, 4.354, -0.77], [-1.539, 5.442, -0.77], [-6.157, 4.354, -0.77], [-4.618, 5.442, -0.77], [0.0, 4.354, -0.77], [-1.539, 1.088, -0.77], [-1.539, 6.531, 0.77], [-3.079, 3.265, 0.77], [-4.618, 6.531, 0.77], [-3.079, 7.619, 0.77], [-1.539, 2.177, 0.77], [0.0, 3.265, 0.77], [-3.079, 4.354, 2.309], [-1.539, 5.442, 2.309], [-6.157, 4.354, 2.309], [-4.618, 5.442, 2.309], [0.0, 4.354, 2.309], [-1.539, 1.088, 2.309], [-1.539, 6.531, 3.848], [-3.079, 3.265, 3.848], [-4.618, 6.531, 3.848], [-3.079, 7.619, 3.848], [-1.539, 2.177, 3.848], [0.0, 3.265, 3.848], [-3.077, 4.349, 5.392], [-1.539, 5.438, 5.377], [-6.156, 4.354, 5.392], [-4.614, 5.443, 5.401], [-0.001, 4.346, 5.387], [-1.542, 1.084, 5.396], [-1.539, 6.527, 6.909], [-0.002, 3.248, 6.924], [1.55, 2.177, 6.95], [-3.078, 3.258, 6.935], [-1.545, 2.164, 6.947], [-3.072, 7.627, 6.934], [-1.538, 5.44, 8.427], [-0.014, 4.328, 8.455], [-3.065, 4.347, 8.478], [0.008, 0.013, 8.477], [1.524, 5.42, 8.504], [-4.597, 5.446, 8.515], [-1.548, 6.546, 9.948], [-0.015, 3.191, 9.975], [-3.054, 7.655, 10.015], [-3.082, 3.236, 10.029], [-4.585, 6.544, 10.078], [-1.561, 2.111, 10.092], [-1.558, 5.397, 11.334], [-0.075, 4.328, 11.427], [-3.096, 4.361, 11.548], [0.083, 0.099, 11.542], [-4.584, 5.563, 11.706], [1.501, 5.379, 11.723], [1.548, 3.312, 13.264], [-1.474, 5.674, 13.389], [-1.498, 2.37, 13.878], [-4.518, 4.54, 13.967], [-3.062, 6.665, 15.139], [0.069, 4.497, 15.121], [2.458, 4.679, 15.545], [-0.568, 6.88, 15.649], [-2.182, 4.58, 16.565], [0.869, 2.402, 16.544], [0.897, 5.664, 17.57], [-2.236, 7.865, 17.567], [-0.612, 3.551, 18.477], [-3.698, 5.719, 18.475], [-3.032, 3.44, 19.048], [0.075, 1.264, 19.079], [-1.443, 5.674, 19.947], [1.667, 3.47, 19.95], [-1.463, 2.438, 20.959], [-4.49, 4.58, 21.018]]}}, {"contact_face": "(110)", "contact_strains_percent": [2.0, -3.7], "area_angstrom2": 40.2, "formula": "C42Hf16Si58", "electron_barrier_eV": 0.36, "hole_barrier_eV": 1.86, "interface_energy_J_per_m2": 2.67, "rough_electron_barriers_at_the_semiconductors_upper_and_lower_faces_from_the_field_in_its_middle_eV": [0.29, 0.43], "k_mesh": [6, 4, 1], "largest_force_eV_per_angstrom": 0.04, "relaxation_settled": true, "thickest_mixed_layer_angstrom": 0.0, "contact_atoms": 32, "contact_atoms_over_3.6_angstrom_from_the_semiconductors": 20, "structure_from_the_learned_potential": {"lattice_angstrom": [[3.079, 4.354, 0.0], [-6.157, 4.354, 0.0], [2.77, -0.767, 35.443]], "species": ["Si", "Si", "Hf", "Hf", "Si", "Si", "Hf", "Hf", "C", "Si", "Si", "Si", "C", "C", "C", "Si", "C", "C", "Si", "Si", "Si", "C", "Si", "C", "Si", "C", "Si", "C", "Si", "C", "Si", "C", "Si", "C", "Si", "C", "Si", "C", "Si", "C", "Si", "C", "Si", "C", "Si", "C", "Si", "C", "Si", "C", "Si", "C", "Si", "C", "Si", "C", "Si", "C", "Si", "C", "Si", "C", "Si", "C", "Si", "C", "Si", "C", "Si", "C", "Si", "Si", "C", "C", "Si", "C", "C", "Si", "Si", "C", "C", "Si", "Si", "Si", "C", "C", "Si", "C", "C", "Si", "Si", "C", "Si", "Si", "Hf", "Hf", "Si", "Si", "Hf", "Hf", "Si", "Si", "Hf", "Hf", "Si", "Si", "Hf", "Hf", "Si", "Si", "Hf", "Hf", "Si", "Si", "Hf", "Hf"], "cartesian_positions_angstrom": [[1.02, 4.295, -12.68], [-4.053, 4.462, -12.359], [-3.128, 7.127, -11.892], [-2.97, 2.325, -11.19], [-1.994, 5.005, -10.697], [-0.951, 0.715, -10.604], [0.031, 3.242, -10.481], [-4.606, 4.586, -9.734], [-3.171, 3.128, -8.53], [-1.6, 6.407, -8.451], [-1.543, 2.232, -8.419], [1.609, 2.447, -8.412], [-2.943, 7.677, -8.405], [-0.035, 3.364, -8.358], [-4.586, 5.459, -6.999], [-3.095, 4.289, -6.973], [-1.525, 1.083, -6.935], [-1.577, 5.371, -6.904], [0.035, 0.029, -6.918], [-0.005, 4.374, -6.876], [-1.56, 6.519, -5.389], [-3.095, 3.245, -5.408], [-4.602, 6.538, -5.397], [-3.071, 7.635, -5.387], [-1.533, 2.182, -5.379], [0.01, 3.262, -5.368], [-3.079, 4.354, -3.848], [-1.539, 5.442, -3.848], [-6.157, 4.354, -3.848], [-4.618, 5.442, -3.848], [0.0, 4.354, -3.848], [-1.539, 1.088, -3.848], [-1.539, 6.531, -2.309], [-3.079, 3.265, -2.309], [-4.618, 6.531, -2.309], [-3.079, 7.619, -2.309], [-1.539, 2.177, -2.309], [0.0, 3.265, -2.309], [-3.079, 4.354, -0.77], [-1.539, 5.442, -0.77], [-6.157, 4.354, -0.77], [-4.618, 5.442, -0.77], [0.0, 4.354, -0.77], [-1.539, 1.088, -0.77], [-1.539, 6.531, 0.77], [-3.079, 3.265, 0.77], [-4.618, 6.531, 0.77], [-3.079, 7.619, 0.77], [-1.539, 2.177, 0.77], [0.0, 3.265, 0.77], [-3.079, 4.354, 2.309], [-1.539, 5.442, 2.309], [-6.157, 4.354, 2.309], [-4.618, 5.442, 2.309], [0.0, 4.354, 2.309], [-1.539, 1.088, 2.309], [-1.539, 6.531, 3.848], [-3.079, 3.265, 3.848], [-4.618, 6.531, 3.848], [-3.079, 7.619, 3.848], [-1.539, 2.177, 3.848], [0.0, 3.265, 3.848], [-3.078, 4.353, 5.39], [-1.539, 5.443, 5.39], [-6.158, 4.353, 5.392], [-4.617, 5.441, 5.396], [0.0, 4.353, 5.381], [-1.541, 1.087, 5.387], [-1.54, 2.174, 6.924], [0.0, 3.258, 6.914], [-1.54, 6.533, 6.927], [1.54, 2.174, 6.937], [-3.078, 3.264, 6.937], [-3.08, 7.62, 6.944], [-0.0, 4.347, 8.437], [-1.537, 5.437, 8.463], [-1.548, 1.085, 8.466], [-3.078, 4.353, 8.477], [0.0, 0.002, 8.485], [-4.611, 5.438, 8.496], [-0.002, 3.219, 9.949], [-1.531, 6.511, 10.003], [-1.556, 2.169, 10.015], [-4.608, 6.53, 10.03], [-3.061, 7.598, 10.047], [-3.095, 3.284, 10.048], [0.035, 4.319, 11.429], [1.523, 5.419, 11.484], [-1.498, 5.385, 11.532], [0.004, 0.04, 11.539], [-3.118, 4.387, 11.616], [-4.657, 5.543, 11.649], [-0.881, 6.537, 12.923], [0.61, 2.49, 13.018], [1.525, 5.126, 13.715], [-4.646, 4.502, 14.039], [-3.639, 7.096, 14.497], [-2.456, 3.154, 14.773], [-1.582, 5.692, 15.338], [-0.03, 2.933, 15.793], [0.865, 5.521, 16.265], [-4.155, 5.78, 16.49], [-3.193, 8.435, 16.896], [-3.165, 3.507, 17.434], [-2.206, 6.171, 17.878], [-1.06, 2.095, 18.158], [-0.173, 4.653, 18.599], [-4.748, 6.287, 19.105], [2.31, 4.486, 19.534], [-2.716, 4.78, 19.797], [-1.742, 7.437, 20.214], [-1.751, 2.488, 20.727], [-0.766, 5.143, 21.191], [0.345, 1.126, 21.486], [1.272, 3.674, 21.967], [-3.309, 5.261, 22.37]]}, "structure_relaxed_in_r2scan": {"lattice_angstrom": [[3.079, 4.354, 0.0], [-6.157, 4.354, 0.0], [2.827, -0.954, 35.495]], "species": ["Si", "Si", "Hf", "Hf", "Si", "Si", "Hf", "Hf", "C", "Si", "Si", "Si", "C", "C", "C", "Si", "C", "C", "Si", "Si", "Si", "C", "Si", "C", "Si", "C", "Si", "C", "Si", "C", "Si", "C", "Si", "C", "Si", "C", "Si", "C", "Si", "C", "Si", "C", "Si", "C", "Si", "C", "Si", "C", "Si", "C", "Si", "C", "Si", "C", "Si", "C", "Si", "C", "Si", "C", "Si", "C", "Si", "C", "Si", "C", "Si", "C", "Si", "C", "Si", "Si", "C", "C", "Si", "C", "C", "Si", "Si", "C", "C", "Si", "Si", "Si", "C", "C", "Si", "C", "C", "Si", "Si", "C", "Si", "Si", "Hf", "Hf", "Si", "Si", "Hf", "Hf", "Si", "Si", "Hf", "Hf", "Si", "Si", "Hf", "Hf", "Si", "Si", "Hf", "Hf", "Si", "Si", "Hf", "Hf"], "cartesian_positions_angstrom": [[1.021, 4.42, -12.676], [-4.003, 4.608, -12.337], [-3.098, 7.26, -11.948], [-2.961, 2.427, -11.16], [-2.021, 5.097, -10.696], [-0.92, 0.82, -10.645], [0.038, 3.356, -10.463], [-4.657, 4.584, -9.76], [-3.168, 3.131, -8.536], [-1.59, 6.428, -8.425], [-1.537, 2.232, -8.452], [1.617, 2.417, -8.422], [-2.946, 7.656, -8.384], [-0.013, 3.335, -8.342], [-4.584, 5.461, -6.966], [-3.098, 4.292, -6.98], [-1.523, 1.088, -6.948], [-1.569, 5.362, -6.905], [0.039, 0.026, -6.916], [0.002, 4.374, -6.882], [-1.56, 6.52, -5.392], [-3.093, 3.243, -5.408], [-4.601, 6.542, -5.392], [-3.073, 7.636, -5.374], [-1.53, 2.182, -5.392], [0.011, 3.265, -5.365], [-3.079, 4.354, -3.848], [-1.539, 5.442, -3.848], [-6.157, 4.354, -3.848], [-4.618, 5.442, -3.848], [0.0, 4.354, -3.848], [-1.539, 1.088, -3.848], [-1.539, 6.531, -2.309], [-3.079, 3.265, -2.309], [-4.618, 6.531, -2.309], [-3.079, 7.619, -2.309], [-1.539, 2.177, -2.309], [0.0, 3.265, -2.309], [-3.079, 4.354, -0.77], [-1.539, 5.442, -0.77], [-6.157, 4.354, -0.77], [-4.618, 5.442, -0.77], [0.0, 4.354, -0.77], [-1.539, 1.088, -0.77], [-1.539, 6.531, 0.77], [-3.079, 3.265, 0.77], [-4.618, 6.531, 0.77], [-3.079, 7.619, 0.77], [-1.539, 2.177, 0.77], [0.0, 3.265, 0.77], [-3.079, 4.354, 2.309], [-1.539, 5.442, 2.309], [-6.157, 4.354, 2.309], [-4.618, 5.442, 2.309], [0.0, 4.354, 2.309], [-1.539, 1.088, 2.309], [-1.539, 6.531, 3.848], [-3.079, 3.265, 3.848], [-4.618, 6.531, 3.848], [-3.079, 7.619, 3.848], [-1.539, 2.177, 3.848], [0.0, 3.265, 3.848], [-3.08, 4.355, 5.39], [-1.541, 5.445, 5.387], [-6.16, 4.355, 5.391], [-4.618, 5.443, 5.396], [-0.002, 4.355, 5.38], [-1.542, 1.089, 5.385], [-1.544, 2.178, 6.921], [-0.004, 3.264, 6.914], [-1.543, 6.536, 6.923], [1.536, 2.181, 6.936], [-3.081, 3.269, 6.937], [-3.082, 7.626, 6.942], [-0.004, 4.358, 8.437], [-1.541, 5.445, 8.453], [-1.553, 1.098, 8.461], [-3.084, 4.363, 8.48], [-0.007, 0.012, 8.486], [-4.618, 5.446, 8.492], [-0.006, 3.234, 9.945], [-1.542, 6.52, 9.992], [-1.564, 2.184, 10.01], [-4.614, 6.544, 10.025], [-3.069, 7.608, 10.034], [-3.108, 3.298, 10.05], [0.02, 4.341, 11.428], [1.52, 5.429, 11.464], [-1.516, 5.396, 11.501], [0.003, 0.047, 11.542], [-3.127, 4.413, 11.627], [-4.677, 5.562, 11.637], [-0.924, 6.462, 12.956], [0.581, 2.502, 13.018], [1.493, 5.131, 13.687], [-4.654, 4.495, 13.992], [-3.656, 7.109, 14.506], [-2.463, 3.176, 14.766], [-1.594, 5.71, 15.37], [-0.046, 2.939, 15.82], [0.864, 5.522, 16.248], [-4.172, 5.758, 16.473], [-3.214, 8.413, 16.905], [-3.161, 3.498, 17.445], [-2.195, 6.151, 17.893], [-1.048, 2.087, 18.174], [-0.134, 4.648, 18.624], [-4.729, 6.253, 19.13], [2.345, 4.459, 19.557], [-2.69, 4.744, 19.815], [-1.712, 7.395, 20.233], [-1.69, 2.466, 20.768], [-0.712, 5.106, 21.211], [0.414, 1.098, 21.532], [1.354, 3.66, 21.998], [-3.234, 5.192, 22.423]]}}], "notes_on_the_results": {"notes": ["the search could add or remove atoms at the chemical potentials given, as if from a reservoir, and the interface energy includes what that gained; had the two crystals been their only source, with pure elements left over, the same cells would give 2.81 J/m², or less if those elements reacted in turn"]}, "run_times": ["structure search with the learned potential PET-MAD, 3 runs (110 to 153 atoms): 683 to 858 s each on 16 vCPUs (AMD EPYC).", "r²SCAN relaxation in our DFT code, 2 runs (110 to 116 atoms): 88 to 176 s each on 16 vCPUs (AMD EPYC).", "r²SCAN single point in our DFT code (110 atoms): 245 s on 16 vCPUs (AMD EPYC).", "r²SCAN single point in our DFT code (116 atoms): 91 s on 16 vCPUs (AMD EPYC)."]}